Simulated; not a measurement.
{"formula": "In(SeO3)(OH)", "space_group": "P-1", "property": "point defect", "of": {"defect": "Sn on In's site", "site": ["In", "2i", 0.308, 0.6853, 0.4862]}, "method": {"name": "r²SCAN supercell at one k-point, searched from several starting structures in PBEsol, corrected for its size, and set against HSE06's band edges", "program": "VASP 6.6.1, with our DFT code for the band edges and the permittivity, and pydefect 0.10.1 for the correction"}, "notes": ["Charges from +1 to −1 were calculated, in a supercell of 84 atoms whose images lie 10.4 Å apart. There, at one mean-value k-point, away from Γ, VASP relaxed twelve defect structures with PBEsol, and then, with r²SCAN, the best at each charge that the defect held. A relaxation stops, often at its first step in the second functional, once it is predicted to gain under 4 meV more in the first or 8 meV in the second, and that gain is counted. One that runs out of steps may have up to 50 meV left. The size correction (after Kumagai and Oba) uses a static permittivity of 6.8 to 9.3 by axis. Of two sites it is on the one that is lowest at a charge of +1, by 0.09 eV in PBEsol. Its other charges were started only there, and on another site its levels may differ.", "The remaining notes are on the crystal's structure and ground state.", "The gap in r²SCAN is typically 20 to 30% too narrow, by our tests."], "caution": "Some of these results are doubtful; see the notes after them.", "structure": {"cell": {"a": 5.686, "b": 8.051, "c": 8.171, "alpha": 87.96, "beta": 79.69, "gamma": 83.1}, "sites": [["In", "2i", 0.1075, 0.0211, 0.1857], ["In", "2i", 0.308, 0.6853, 0.4862], ["H", "2i", 0.1564, 0.2393, 0.3918], ["H", "2i", 0.4873, 0.0792, 0.6972], ["Se", "2i", 0.102, 0.3596, 0.765], ["Se", "2i", 0.4285, 0.7297, 0.8817], ["O", "2i", 0.0082, 0.2146, 0.3598], ["O", "2i", 0.1432, 0.1565, 0.7074], ["O", "2i", 0.151, 0.5647, 0.3056], ["O", "2i", 0.1677, 0.8656, 0.959], ["O", "2i", 0.3269, 0.4367, 0.615], ["O", "2i", 0.3549, 0.8826, 0.3148], ["O", "2i", 0.36, 0.1806, 0.0469], ["O", "2i", 0.4737, 0.7852, 0.678]], "relaxed_in": "r²SCAN", "starting_structure": "a calculated one from the Materials Project"}, "values": {"host_band_gap_eV": 5.17, "stable_charges": [1], "further_charges_may_be_stable": true, "transition_levels": [], "formation_energy_with_fermi_level_at_valence_band_top_eV": {"+1": -1.99}, "formation_energy_with_fermi_level_in_mid_gap_eV": 0.59, "growth_for_these_energies": {"favours_the_defect": "most", "chemical_potentials_from_elements_at_0_K_eV": {"Sn": -3.29, "In": -3.21}, "in_equilibrium_with": ["elemental Se", "solid H₂O from the Materials Project", "solid SnO₂ from the Materials Project", "solid Sn(SeO₃)₂ from the Materials Project"]}}, "ground_state": {"method": "r²SCAN", "program": "our DFT code", "energy_above_hull_meV_per_atom": 0, "magnetic_order": "none"}, "notes_on_the_results": {"notes": ["Aligned by the mean electrostatic potential, HSE06's valence-band top lies 0.61 eV below r²SCAN's, and its conduction-band bottom 0.30 eV above r²SCAN's, whose gap is 4.26 eV with the supercell's settings. Unless it is said below, a deep level stays put while those edges move, so its depth changes by that edge's shift.", "At a charge of +1, it has 6 O at 2.04 to 2.13 Å, where In had 6 O at 2.09 to 2.23 Å. At a charge of −1, it has 3 O at 2.15 to 2.36 Å, where In had 6 O at 2.09 to 2.23 Å (of which 3 O are now 2.64 to 2.83 Å away), and lies 0.3 Å off the site, and one O atom has moved 0.9 Å away from the defect's site.", "The following capture's numbers are only for information, and aren't settled, since the energy of one of its two charges isn't. At a charge of −1 the defect can capture a hole from the valence-band top, which frees 3.39 eV. The atoms then move, by 8.0 amu^½ Å in mass-weighted distance, and give 1.49 eV to phonons, so the emission peaks at 1.89 eV. Of that relaxation, 0.33 eV is the correction for the cell's size, mostly for the ions' polarisation beyond it. The motion and its forces are only those within the cell. By the forces that set off that motion, the phonons' mean energy is 48 meV, and so the Huang–Rhys factor is 31. That makes the band 0.63 eV wide at half its height in the cold, and 0.74 eV at 300 K. The two states' parabolas cross 0.60 eV up, which is the classical barrier to capture without light. Any error in HSE06's gap passes into these energies. This capture is at the level (0/−1), 3.39 eV above the valence-band top and 1.78 eV below the conduction-band bottom. That isn't among the levels above, since the state at a charge of 0 misses being stable by 0.29 eV where it comes nearest. In that state, with one unpaired electron and 40% of the atoms' spin on one Sn, it has 6 O at 2.10 to 2.29 Å, where In had 6 O at 2.09 to 2.23 Å.", "At a charge of −1, but for the move of the conduction-band bottom to HSE06's, electrons are bound hardly more deeply than in the perfect crystal, if at all, and may lie on the host. So that charge isn't counted. Whether a charge more negative than +1 is stable isn't known, since that turns on an energy that this method can't give.", "These numbers aren't settled, and are only for information. With the Fermi level at the valence-band top, the formation energy came out at 1.97 eV at a charge of 0 and 5.35 eV at −1. Counted from the valence-band top, the runs put the level (+1/−1) at 3.67 eV.", "H₂ and O₂ are taken as no richer than at 1000 K and 1 bar, and all else is at 0 K. With the Fermi level less than 1.99 eV above the valence-band top its energy is below zero, so it would form until it had pushed the Fermi level back.", "Only the nearest neighbours are listed, so longer bonds may be left out. HSE06 often makes so wide a gap too narrow, by a few tenths of an eV or, in the widest, by over 2 eV, so levels may lie further from one edge or both than is given, and one just inside the true gap may be missed. The edges' error also passes into the formation energies of charged states, and of those with a shallow or localised carrier.", "The remaining notes are on the crystal's structure and ground state.", "Learned potentials relaxed some other structures of this formula and put them higher, and DFT didn't calculate them, so one may still be lower."], "on_the_method": {"known_error": "Twenty donors' levels were 0.15 eV from measured ones on average, but the seven deeper than 0.1 eV were 0.4 off and the worst 1.4; formation energies were 0.5 eV off for Schottky and Frenkel pairs, nearly all in halides, and a like calculation of neutral oxygen vacancies was 0.8 eV off."}}, "run_times": {"this_property": ["Our DFT code, r²SCAN single point (28 atoms, 32 k-points): 9 s on 16 vCPUs (AMD EPYC).", "Our DFT code, HSE06 single point (28 atoms, 18 k-points): 1.7 min on 16 vCPUs (AMD EPYC).", "Our DFT code, r²SCAN single point with band energies (28 atoms, 60 k-points, bands at 4 k-points): 10 s on 16 vCPUs (AMD EPYC).", "Our DFT code, r²SCAN DFPT Γ-point phonons, permittivity and Born charges with their ground state (28 atoms, 32 k-points, further k-points of its own for the field's response): 90 s on 16 vCPUs (AMD EPYC).", "pydefect, finite-size charge corrections, 12 runs: 2 to 3 s each on 4 vCPUs (AMD EPYC), summing to 29 s.", "Its runs, timed or not, include those on the perfect crystal, and any on an element, but not those behind its hull of competing phases."]}}